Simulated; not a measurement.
{"formula": "Mg2Ge", "space_group": "Fm-3m", "property": "relaxed structure and formation energy", "method": {"name": "r²SCAN", "program": "dft", "known_error": "On alloys and other crystals with few anions or none in our tests, it missed measured formation enthalpies by 0.05 eV per atom and volumes by 1.5% on average."}, "notes": ["A learned potential took the relaxation's first steps, and DFT finished it. No distortion of lower symmetry was looked for, except any that an order of spins or orbitals brings, so the crystal may be unstable against one.", "The hull is built from a list of measured and predicted phases of these elements, in the same method. Most of those were relaxed by a learned potential and then loosely by DFT, which in a few left the potential's cell as it was.", "The formation energy is relative to hcp Mg and diamond Ge."], "caution": "Some of these results are doubtful; see the notes after them.", "structure": {"cell": {"a": 6.367}, "sites": [["Mg", "8c", 0.25, 0.25, 0.25], ["Ge", "4a", 0, 0, 0]], "relaxed_in": "r²SCAN", "before_relaxation": {"source": "a measured one from the Crystallography Open Database", "space_group": "Fm-3m", "cell": {"a": 6.378}, "sites": [["Mg", "8c", 0.25, 0.25, 0.25], ["Ge", "4a", 0, 0, 0]]}}, "values": {"formation_energy_eV_per_atom": -0.351, "energy_above_hull_meV_per_atom": 0, "cohesive_energy_eV_per_atom": 2.79, "band_gap_eV": 0.44, "gap_is_direct": false, "least_direct_gap_eV": 1.67, "density_g_per_cm3": 3.12, "volume_Å3_per_atom": 21.51, "magnetic_order": "none", "dimensions_of_bonding": 3, "is_polar": false, "nearest_neighbours_Å": {"Mg–Ge": 2.76}, "neighbours": {"Mg": "4 Ge at 2.76 Å and 6 Mg at 3.18 Å", "Ge": "8 Mg at 2.76 Å [cube]"}, "lowest_mixture_of_other_formulas": [{"formula": "Mg9Ge5", "space_group": "P6_3/m", "share_of_atoms": 0.933, "formation_energy_eV_per_atom": -0.268, "structure_is_by_analogy": true}, {"formula": "Mg", "share_of_atoms": 0.067}], "energy_above_that_mixture_meV_per_atom": -101}, "measured": ["Measured at an unlisted temperature: a = 6.378 Å (Wyckoff, Crystal Structures, volume 1, 1963; COD 9009014). That cell was probably taken from older work in kX units, and so may be 0.2% too short. The relaxed volume is 0.5% smaller.", "The measured enthalpy of formation is −0.4 eV per atom, the largest of measured values that differ by 13%, taken here to be of the form with space group Fm-3m (quoted by Jund et al., arXiv:1309.7246, 2013).", "Another published value of the enthalpy of formation is −0.355 eV per atom, the smallest of measured values that differ by 13%, taken here to be of the form with space group Fm-3m (quoted by Jund et al., arXiv:1309.7246, 2013).", "The measured band gap is 0.57 eV, an indirect gap, extrapolated to 0 K, by optical absorption, on a single crystal, taken here to be of the form with space group Fm-3m (Lott and Lynch, Physical Review, 1966).", "The measured slope of the gap with temperature is −0.18 meV/K, at the higher temperatures up to 300 K, by optical absorption, on a single crystal (Lott and Lynch, Physical Review, 1966).", "The measured bulk modulus is 54.6 GPa (quoted by Jin et al., RSC Advances, 2016).", "The measured isotropic shear modulus is 46.9 GPa (quoted by Jin et al., RSC Advances, 2016).", "The measured melting point is 1390 K (quoted by De Negri et al., 2014).", "The measured linear thermal expansion is 15 × 10⁻⁶/K, at 300 K (quoted by Chernatynskiy and Phillpot, Physical Review B, 2015).", "The measured Grüneisen parameter is 1.46, at 295 K, from thermal expansion and calorimetry, on a polycrystal (Bessas et al., Journal of Physics: Condensed Matter, 2014).", "The measured static permittivity is 21.7 (quoted by Shaposhnikov et al., Journal of the Belarusian State University. Physics, 2017).", "The measured electron mobility is 530 cm²/(V s), at 300 K (quoted by Zaitsev et al., Thermoelectrics for Power Generation - A Look at Trends in the Technology, 2016).", "The measured hole mobility is 110 cm²/(V s), at 300 K (quoted by Zaitsev et al., Thermoelectrics for Power Generation - A Look at Trends in the Technology, 2016).", "The measured elastic constants are C₁₁ = 117.9 GPa, C₁₂ = 23 GPa and C₄₄ = 46.5 GPa (quoted by Jin et al., RSC Advances, 2016).", "A measured enthalpy of formation is usually for about 298 K, and from the elements in their standard states. It includes zero-point motion and the heat that the compound and its elements take up from 0 K, which a calculated formation energy leaves out.", "A measured gap includes the effects of vibrations and of spin–orbit coupling, which usually narrow it, and an optical one is lower again by the exciton's binding. Where the gap is indirect, a value that isn't said to be direct or indirect may be the lowest direct gap.", "Measured: band gap 0.54 eV (antifluorite, 298 K, indirect).", "Measured: band gap 0.57 eV.", "Measured: density 3.09 g/cm³ (cubic).", "Measured: density 3.09 g/cm³ (298 K).", "Measured: density 3.08 g/cm³ (antifluorite).", "Measured: formation enthalpy -115 kJ/mol.", "Measured: formation enthalpy -120 kJ/mol (most negative of the published measurements).", "Measured: formation enthalpy -115 kJ/mol, or -0.398 eV/atom.", "Measured: smallest direct gap 1.64 eV.", "Measured: smallest direct gap 1.6 eV (fluorite, Γ15 to Γ1 transition, from optical spectra)."], "notes_on_the_results": {"notes": ["With a gap as narrow as this crystal's, r²SCAN can put the wrong valley lowest, as it does in Ge.", "Learned potentials relaxed some other structures of this formula and put them higher, and DFT didn't calculate them. The nearest are in space groups Pnma, P6_3/mmc and Fd-3m, and are estimated to lie about 100, 215 and 615 meV per atom higher.", "The relaxed crystal is itself among the listed phases, one from the Materials Project, and the Materials Project or the COD lists a sample in its space group.", "No moments survive from a start with parallel spins.", "The band gap is indirect, from Γ to X. The least direct gap lies at Γ.", "In r²SCAN, a gap as narrow as this crystal's is often half the real one, or less."]}, "run_times": {"relaxation_and_ground_state": ["The learned potential PET-MAD, first guess at the structure, which DFT may not use (3 atoms): 15 s on 4 vCPUs (AMD EPYC).", "r²SCAN single point, 2 runs (3 atoms): 2 s (5×5×5 k-mesh, spin-polarised) and 5 s (8×8×8 k-mesh) on 4 vCPUs (Intel Xeon).", "r²SCAN relaxation (3 atoms, 7×7×7 k-mesh, 2 steps): 7 s on 4 vCPUs (Intel Xeon).", "r²SCAN single point with band energies, 3 runs (3 atoms, 7×7×7 k-mesh): from 1 s (bands at 12 k-points) to 5 s (bands at 72 k-points) on 4 vCPUs (Intel Xeon), summing to 7 s.", "Together these used 2.4 vCPU-minutes."]}}